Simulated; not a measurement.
{"formula": "C21H14NOP", "space_group": "P2_1", "property": "spin–orbit splittings at the band edges", "method": {"name": "r²SCAN with spin–orbit coupling", "program": "dft", "known_error": "In our tests on 11 semiconductors with no atom heavier than tellurium, r²SCAN's split-off energies were typically 5% under the measured ones (in Carrier and Wei, arXiv:cond-mat/0403409), while its gaps are usually too narrow, and its spin splittings have had only one test against measurement (Sakano et al., arXiv:1205.3005)."}, "notes": ["The bands, and so the gap, were made self-consistent with spin–orbit coupling, with no atom moved.", "The remaining notes are on the crystal's structure and ground state.", "In a crystal of molecules, the gap in r²SCAN+rVV10 was typically 35 to 45% narrower than by G₀W₀ in our tests."], "caution": "The crystal's structure or ground state is in some doubt; see the notes after the results.", "structure": {"cell": {"a": 11.565, "b": 6.363, "c": 11.796, "beta": 115.49}, "sites": [["C", "2a", 0.0035, -0.0252, 0.2909], ["C", "2a", 0.0101, 0.3316, 0.3645], ["C", "2a", 0.063, 0.1712, 0.3213], ["C", "2a", 0.1034, 0.7962, 0.6244], ["C", "2a", 0.11, 0.4407, 0.6989], ["C", "2a", 0.1254, 0.0506, 0.9421], ["C", "2a", 0.1269, 0.1778, 0.0394], ["C", "2a", 0.1635, 0.6018, 0.657], ["C", "2a", 0.1867, 0.8564, 0.9672], ["C", "2a", 0.1933, 0.1086, 0.1619], ["C", "2a", 0.2522, 0.7861, 0.0903], ["C", "2a", 0.2578, 0.9141, 0.1881], ["C", "2a", 0.3165, 1.012, 0.4005], ["C", "2a", 0.3264, 0.8667, 0.3213], ["C", "2a", 0.3592, 0.1747, 0.6048], ["C", "2a", 0.3685, 1, 0.5363], ["C", "2a", 0.4061, 0.1678, 0.7341], ["C", "2a", 0.4267, 0.8161, 0.6024], ["C", "2a", 0.4829, 0.4816, 0.0683], ["C", "2a", 0.4642, 0.9834, 0.7983], ["C", "2a", 0.4746, 0.8073, 0.7317], ["H", "2a", 0.0471, 0.8499, 0.2599], ["H", "2a", 0.0583, 0.4825, 0.3892], ["H", "2a", 0.0743, 0.1015, 0.8457], ["H", "2a", 0.0767, 0.3273, 0.0188], ["H", "2a", 0.1448, 0.9202, 0.5905], ["H", "2a", 0.1576, 0.2894, 0.7237], ["H", "2a", 0.1838, 0.7591, 0.8907], ["H", "2a", 0.2526, 0.5763, 0.6498], ["H", "2a", 0.2976, 0.6332, 0.1106], ["H", "2a", 0.316, 0.3183, 0.5549], ["H", "2a", 0.3782, 0.7201, 0.351], ["H", "2a", 0.4002, 0.3028, 0.7873], ["H", "2a", 0.4328, 0.6783, 0.5511], ["H", "2a", 0.4811, 0.1653, 0.2175], ["P", "2a", 0.2106, 0.2216, 0.3086], ["O", "2a", 0.2524, 0.4441, 0.3385], ["N", "2a", 0.4361, 0.4888, 0.9598]], "relaxed_in": "r²SCAN+rVV10", "starting_structure": "a measured one from the Crystallography Open Database"}, "values": {"r²SCAN_gap_without_the_coupling_eV": 2.43, "r²SCAN_gap_with_the_coupling_eV": 2.43, "valence_top_at": "Γ", "conduction_bottom_at": "Γ", "valence_spin_splitting_meV": 0, "valence_spin_splitting_coefficient_α_eV_Å": "under 0.05", "conduction_spin_splitting_meV": 0, "conduction_spin_splitting_coefficient_α_eV_Å": "under 0.05"}, "ground_state": {"method": "r²SCAN+rVV10", "program": "dft", "energy_above_hull_meV_per_atom": 221, "magnetic_order": "none"}, "notes_on_the_results": {"notes": ["Without the coupling, neither edge is a threefold level that lies clear of the other bands, so no split-off energy is given.", "Spins at the valence edge: the band's two branches lie within 1 meV of each other. Near Γ they have no splitting that is linear in k, or one with a coefficient under 0.05 eV Å.", "Spins at the conduction edge: the band's two branches lie within 1 meV of each other. Near Γ they have no splitting that is linear in k, or one with a coefficient under 0.05 eV Å.", "The remaining notes are on the crystal's structure and ground state.", "The crystal's relaxation moved far from the starting structure.", "Its volume ends 8% smaller than in the measured structure from which it began. The calculation leaves out thermal and zero-point expansion."]}, "run_times": {"this_property": ["r²SCAN single point, 2 runs (76 atoms): 14 s (12 k-points) and 41 s (54 k-points) on 16 vCPUs (Intel Xeon).", "r²SCAN single point with band energies, 2 runs (76 atoms, 12 k-points): 23 s (bands at 5 k-points) and 55 s (bands at 46 k-points) on 16 vCPUs (Intel Xeon).", "r²SCAN+SOC single point with band energies (76 atoms, 12 k-points, with a search for the band edges over many further k-points): 4.8 min on 16 vCPUs (Intel Xeon).", "Together these used 1.9 vCPU-hours."]}}